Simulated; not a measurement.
{"formula": "CaLaNi4In2", "space_group": "Pmm2", "property": "orbital make-up of the electronic states", "method": {"name": "r²SCAN, with Löwdin's projections of the states", "program": "our DFT code", "known_error": "In our tests on 61 crystals, our DFT code and VASP agreed within 0.05 eV on a centre and 1 point on a share nine times in ten, but another choice of orbitals often changes a share by 10 to 60% of itself, and typically moves a centre by 0.1 eV, or by 0.3 for an early metal's d and 0.7 for a metal's p."}, "notes": ["Our DFT code projects the states on free atoms' orbitals, made orthogonal by Löwdin's method, and our own script averages over energy, so counts and shares are approximate.", "A shell's centre is the mean energy of the middle 80% of its filled states, over all its element's atoms, and its marks are the means around their 10% and 90% points. Its count includes its share of the bonds, so a formally empty shell has one too.", "Energies are from the Fermi level, and states are counted down to −12 eV, or −17 for La 5d, In 5s and In 5p. A shell may have gaps between its marks, so its centre is a mean and needn't be a level. Weight in a distant band can pull a mark far out, and the centre too.", "Densities of states are of both spins, and are converged to about 5%, except beside narrow peaks and in dips. Those at the Fermi level are averaged over about 0.1 eV, so beside a steep edge they take in its tail.", "The rest of the states lies in shells that aren't named, such as most elements' outer s, or in no orbital, as between the atoms. Most metals' empty p shells aren't projected on, so their neighbours' counts and shares take in part of that weight.", "The empty d shell of Ca is projected on for the shares, and not for the counts.", "The d shells of Ca and La are wide enough to take in part of the neighbours' states, so their weight in the filled states and at the Fermi level can be too high.", "The f shell of La is empty in the free atom, so its count is mixed in from other states, and its weight in the filled states and at the Fermi level depends much on the projection.", "These states are calculated without spin–orbit coupling, which would split In 5p."], "values": {"filled_shells": {"La 5d": {"electrons_per_atom": 2.5, "centre_eV": -2.51, "lower_mark_eV": -5.6, "upper_mark_eV": -0.5}, "La 4f": {"electrons_per_atom": 0.2, "centre_eV": -1.64, "lower_mark_eV": -3.4, "upper_mark_eV": -0.3}, "Ni 3d": {"electrons_per_atom": 8.9, "centre_eV": -1.67, "lower_mark_eV": -2.9, "upper_mark_eV": -0.6}, "In 5s": {"electrons_per_atom": 1.3, "centre_eV": -5.83, "lower_mark_eV": -7.5, "upper_mark_eV": -2.3}, "In 5p": {"electrons_per_atom": 2.4, "centre_eV": -2.45, "lower_mark_eV": -5.7, "upper_mark_eV": -0.5}}, "states_at_the_fermi_level_per_eV_per_atom": 0.71, "mean_states_per_eV_per_atom_in_ranges_from_the_fermi_level": {"−1.5 to 0 eV": 1.51, "−0.3 to 0 eV": 0.85, "0 to 0.3 eV": 0.52, "0 to 1.5 eV": 0.55}, "shares_at_the_fermi_level_percent": {"Ni 3d": 56, "In 5p": 16, "La 5d": 11, "Ca 3d": 4, "In 5s": 2, "La 4f": 1, "the rest": 10}, "states_at_the_fermi_level_per_eV_per_atom_of_its_element": {"Ca 3d": 0.24, "La 5d": 0.61, "La 4f": 0.076, "Ni 3d": 0.8, "In 5s": 0.052, "In 5p": 0.44}}, "structure": {"cell": {"a": 4.065, "b": 5.183, "c": 7.085}, "sites": [["Ca", "1a", 0, 0, 0], ["La", "1b", 0, 0.5, 0.4423], ["Ni", "1a", 0, 0, 0.6144], ["Ni", "1b", 0, 0.5, 0.8141], ["Ni", "2h", 0.5, 0.2453, 0.7151], ["In", "1c", 0.5, 0, 0.374], ["In", "1d", 0.5, 0.5, 0.0461]], "relaxed_in": "r²SCAN", "starting_structure": "a calculated one from the Open Quantum Materials Database"}, "ground_state": {"method": "r²SCAN", "program": "our DFT code", "energy_above_hull_meV_per_atom": 33, "magnetic_order": "none"}, "notes_on_the_results": {"notes": ["Within 1.5 eV of the Fermi level the density of states, per eV and atom and averaged over about 0.1 eV, is highest (2.94) at −0.85 eV. It stays above half of that from −1.28 to −0.63 eV. Within 1.5 eV of the Fermi level it is lowest (0.43) at +0.35 eV."]}, "run_times": {"this_property": ["Our DFT code, r²SCAN single point with density of states, 2 runs (8 atoms, 315 k-points, 2,080-point k-mesh for the density of states): 46 to 53 s each on 16 vCPUs (AMD EPYC).", "Of these, the runs added for the analysis of the shells (methods run: r²SCAN) used 14 vCPU-minutes.", "Of these, the runs added for the analysis of the Fermi level (methods run: r²SCAN) used 12 vCPU-minutes.", "A calculation may also rest on runs that weren't added for it."]}}